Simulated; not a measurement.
{"material": "amorphous AlGaO₃ on 4H-SiC", "family": "amorphous insulators on GaN and silicon carbide", "design": {"channel": "4H-SiC", "host": "Al", "guest": "Ga", "share": 0.5, "nitrogen": 0}, "what": "one periodic stack of amorphous AlGaO₃ and 4H-SiC(0001), with two interfaces", "formula": "Al23Ga23C120H24O81Si120", "method": "Quenched from the melt with the learned potential PET-MAD, and partly relaxed in r²SCAN with the channel's inner planes held. The barriers use this stack's line-up, HSE06 edges for the channel, and dielectric-dependent PBE0 edges for the vibrating glass. The channel is two mirrored halves, whose backs are capped with hydrogen and face each other across a gap.", "check_against_measurements": {"summary": "Barriers for holes were compared with 18 photoemission values from three groups, mostly of simple oxides on GaN. A change of insulator within one group's values was 0.63 eV off, against 1.03 eV for predicting no change, but among the metal oxides alone it was hardly better than predicting no change. Barriers for electrons failed the same check (1.6 eV off, no better than no change), and oxynitrides, the interface's own dipole and the other properties are unchecked.", "properties": {"barrier for holes": {"bar": "missed, with an error in a change of 0.63 eV, where 0.5 was allowed and predicting no change gives 1.03", "least_change_taken_as_resolved": "0.65 eV"}}, "failed": {"barrier for electrons": "an error in a change of 1.63 eV, against a bar of 0.50 and 1.60 for predicting no change"}}, "known_limit": "Against 12 measured cases on GaN and SiC, ten of this method's conduction edges were within about 0.8 eV, as often high as low. MgO's was about 3 eV too low, and that of an oxide of Al and Ti 1.5 eV too high. So a change in the barrier for electrons between insulators was no better than predicting none.", "caveats": ["By our own rule, a cell is partly crystallised if its cations' strongest Bragg peak is over half a perfect crystal's. Glassy ones have 0.15 to 0.4 of it, and some lie between.", "The hybrid's gaps of these glasses can miss those of real films by about 2 eV either way. Silica's is 9.9 eV against a measured 8.9 (Afanas'ev and Stesmans, 2000), and MgO's barriers on GaN are 2.3 eV for holes and 0.1 for electrons, against a measured 1.2 and 2.8 (Supardan and colleagues, 2019)."], "against_photoemission": "This very pair wasn't compared. In the check's Al₂O₃ on 4H-SiC, the insulator's conduction edge over the channel's valence edge is 0.82 eV below one group's measured value, and the barrier for holes is 0.71 eV above one group's measured value. In the check's Al₂Hf₂O₇ on 4H-SiC, the insulator's conduction edge over the channel's valence edge is 0.24 eV below one group's measured value, and the barrier for holes is 1.01 eV above one group's measured value. This design may miss by another amount.", "quench_ps": 13.8, "partly_crystallised": false, "strongest_bragg_peak_of_the_cations": 0.205, "barriers_ev": {"electrons": -0.111, "holes": 2.803}, "r2scan_gap_at_one_k_point_ev": 2.058, "largest_force_left_ev_angstrom": 0.058, "structure_from_learned_potential": {"lattice_angstrom": [[9.228, 5.328, 0.0], [-9.228, 5.328, 0.0], [0.0, 0.0, 46.061]], "sites_fractional": [["Si", 0.001, 0.5013, 0.5964], ["Si", 0.1656, 0.8327, 0.5951], ["Si", 0.9993, 0.9995, 0.5956], ["Si", 0.1705, 0.3364, 0.5966], ["Si", 0.334, 0.6689, 0.5949], ["Si", 0.3275, 0.1648, 0.5962], ["Si", 0.4995, 0.5016, 0.5937], ["Si", 0.6662, 0.8357, 0.5953], ["Si", 0.4953, 0.9984, 0.5921], ["Si", 0.6622, 0.3321, 0.5936], ["Si", 0.8315, 0.6664, 0.5955], ["Si", 0.8318, 0.1713, 0.5968], ["C", 0.1661, 0.6668, 0.5816], ["C", 0.3295, 0.0004, 0.5808], ["C", 0.1638, 0.1662, 0.5817], ["C", 0.3338, 0.5027, 0.581], ["C", 0.5005, 0.8339, 0.5805], ["C", 0.4951, 0.3319, 0.5812], ["C", 0.6672, 0.669, 0.5812], ["C", 0.8334, 0.0033, 0.5828], ["C", 0.6652, 0.1663, 0.5808], ["C", 0.8326, 0.5003, 0.582], ["C", 0.9984, 0.8324, 0.5818], ["C", 0.0004, 0.3342, 0.5828], ["Si", 0.1664, 0.6664, 0.5406], ["Si", 0.3322, 0.0003, 0.5401], ["Si", 0.166, 0.1665, 0.5408], ["Si", 0.3331, 0.5004, 0.5404], ["Si", 0.5002, 0.833, 0.54], ["Si", 0.4985, 0.3326, 0.5403], ["Si", 0.6668, 0.6672, 0.5403], ["Si", 0.8336, 0.001, 0.541], ["Si", 0.6669, 0.1667, 0.54], ["Si", 0.8336, 0.5004, 0.5407], ["Si", 0.9997, 0.833, 0.5406], ["Si", 0.0001, 0.3333, 0.5412], ["C", 0.1667, 0.5, 0.5267], ["C", 0.3333, 0.8333, 0.5267], ["C", 0.1667, 1.0, 0.5267], ["C", 0.3333, 0.3333, 0.5267], ["C", 0.5, 0.6667, 0.5267], ["C", 0.5, 0.1667, 0.5267], ["C", 0.6667, 0.5, 0.5267], ["C", 0.8333, 0.8333, 0.5267], ["C", 0.6667, 1.0, 0.5267], ["C", 0.8333, 0.3333, 0.5267], ["C", 0.0, 0.6667, 0.5267], ["C", 0.0, 0.1667, 0.5267], ["Si", 0.1667, 0.5, 0.4856], ["Si", 0.3333, 0.8333, 0.4856], ["Si", 0.1667, 1.0, 0.4856], ["Si", 0.3333, 0.3333, 0.4856], ["Si", 0.5, 0.6667, 0.4856], ["Si", 0.5, 0.1667, 0.4856], ["Si", 0.6667, 0.5, 0.4856], ["Si", 0.8333, 0.8333, 0.4856], ["Si", 0.6667, 1.0, 0.4856], ["Si", 0.8333, 0.3333, 0.4856], ["Si", 0.0, 0.6667, 0.4856], ["Si", 0.0, 0.1667, 0.4856], ["C", 0.1667, 0.6667, 0.4719], ["C", 0.3333, 0.0, 0.4719], ["C", 0.1667, 0.1667, 0.4719], ["C", 0.3333, 0.5, 0.4719], ["C", 0.5, 0.8333, 0.4719], ["C", 0.5, 0.3333, 0.4719], ["C", 0.6667, 0.6667, 0.4719], ["C", 0.8333, 0.0, 0.4719], ["C", 0.6667, 0.1667, 0.4719], ["C", 0.8333, 0.5, 0.4719], ["C", 0.0, 0.8333, 0.4719], ["C", 0.0, 0.3333, 0.4719], ["Si", 0.1667, 0.6667, 0.431], ["Si", 0.3333, 0.0, 0.431], ["Si", 0.1667, 0.1667, 0.431], ["Si", 0.3333, 0.5, 0.431], ["Si", 0.5, 0.8333, 0.431], ["Si", 0.5, 0.3333, 0.431], ["Si", 0.6667, 0.6667, 0.431], ["Si", 0.8333, 0.0, 0.431], ["Si", 0.6667, 0.1667, 0.431], ["Si", 0.8333, 0.5, 0.431], ["Si", 0.0, 0.8333, 0.431], ["Si", 0.0, 0.3333, 0.431], ["C", 1.0, 0.5, 0.4174], ["C", 0.1667, 0.8333, 0.4174], ["C", 0.0, 0.0, 0.4174], ["C", 0.1667, 0.3333, 0.4174], ["C", 0.3333, 0.6667, 0.4174], ["C", 0.3333, 0.1667, 0.4174], ["C", 0.5, 0.5, 0.4174], ["C", 0.6667, 0.8333, 0.4174], ["C", 0.5, 1.0, 0.4174], ["C", 0.6667, 0.3333, 0.4174], ["C", 0.8333, 0.6667, 0.4174], ["C", 0.8333, 0.1667, 0.4174], ["Si", 1.0, 0.5, 0.3763], ["Si", 0.1667, 0.8333, 0.3763], ["Si", 0.0, 0.0, 0.3763], ["Si", 0.1667, 0.3333, 0.3763], ["Si", 0.3333, 0.6667, 0.3763], ["Si", 0.3333, 0.1667, 0.3763], ["Si", 0.5, 0.5, 0.3763], ["Si", 0.6667, 0.8333, 0.3763], ["Si", 0.5, 1.0, 0.3763], ["Si", 0.6667, 0.3333, 0.3763], ["Si", 0.8333, 0.6667, 0.3763], ["Si", 0.8333, 0.1667, 0.3763], ["C", 0.1667, 0.6667, 0.3626], ["C", 0.3333, 0.0, 0.3626], ["C", 0.1667, 0.1667, 0.3626], ["C", 0.3333, 0.5, 0.3626], ["C", 0.5, 0.8333, 0.3626], ["C", 0.5, 0.3333, 0.3626], ["C", 0.6667, 0.6667, 0.3626], ["C", 0.8333, 0.0, 0.3626], ["C", 0.6667, 0.1667, 0.3626], ["C", 0.8333, 0.5, 0.3626], ["C", 0.0, 0.8333, 0.3626], ["C", 0.0, 0.3333, 0.3626], ["H", 0.1667, 0.6667, 0.3394], ["H", 0.3333, 0.0, 0.3394], ["H", 0.1667, 0.1667, 0.3394], ["H", 0.3333, 0.5, 0.3394], ["H", 0.5, 0.8333, 0.3394], ["H", 0.5, 0.3333, 0.3394], ["H", 0.6667, 0.6667, 0.3394], ["H", 0.8333, 0.0, 0.3394], ["H", 0.6667, 0.1667, 0.3394], ["H", 0.8333, 0.5, 0.3394], ["H", 0.0, 0.8333, 0.3394], ["H", 0.0, 0.3333, 0.3394], ["Si", 0.0056, 0.5019, 0.0018], ["Si", 0.1676, 0.8337, 0.0016], ["Si", 0.0023, 0.9992, 0.0014], ["Si", 0.1655, 0.3325, 0.0012], ["Si", 0.3382, 0.6694, 0.0015], ["Si", 0.3335, 0.1721, 0.0025], ["Si", 0.5059, 0.5004, 0.9978], ["Si", 0.6639, 0.8374, 0.9973], ["Si", 0.4978, 0.0069, 0.9984], ["Si", 0.6734, 0.3387, 0.0003], ["Si", 0.8418, 0.6751, 0.9981], ["Si", 0.8356, 0.1727, 0.9975], ["C", 0.171, 0.669, 0.0147], ["C", 0.3335, 0.0034, 0.0139], ["C", 0.1664, 0.1683, 0.0152], ["C", 0.3373, 0.5001, 0.0126], ["C", 0.5014, 0.8399, 0.0131], ["C", 0.5045, 0.3364, 0.0139], ["C", 0.6695, 0.671, 0.0113], ["C", 0.8337, 0.003, 0.0114], ["C", 0.6686, 0.1686, 0.0124], ["C", 0.8386, 0.5059, 0.0133], ["C", 0.003, 0.8354, 0.015], ["C", 0.9998, 0.333, 0.0143], ["Si", 0.1673, 0.667, 0.0553], ["Si", 0.3336, 0.0004, 0.0549], ["Si", 0.1663, 0.1668, 0.0555], ["Si", 0.3345, 0.4999, 0.0543], ["Si", 0.5007, 0.8351, 0.0543], ["Si", 0.5012, 0.3344, 0.0547], ["Si", 0.6672, 0.6676, 0.0534], ["Si", 0.8328, 0.0005, 0.0537], ["Si", 0.6671, 0.1666, 0.0541], ["Si", 0.8341, 0.5014, 0.0544], ["Si", 0.0, 0.8333, 0.0552], ["Si", 0.9993, 0.3325, 0.0549], ["C", 0.1667, 0.5, 0.0682], ["C", 0.3333, 0.8333, 0.0682], ["C", 0.1667, 1.0, 0.0682], ["C", 0.3333, 0.3333, 0.0682], ["C", 0.5, 0.6667, 0.0682], ["C", 0.5, 0.1667, 0.0682], ["C", 0.6667, 0.5, 0.0682], ["C", 0.8333, 0.8333, 0.0682], ["C", 0.6667, 1.0, 0.0682], ["C", 0.8333, 0.3333, 0.0682], ["C", 0.0, 0.6667, 0.0682], ["C", 0.0, 0.1667, 0.0682], ["Si", 0.1667, 0.5, 0.1093], ["Si", 0.3333, 0.8333, 0.1093], ["Si", 0.1667, 1.0, 0.1093], ["Si", 0.3333, 0.3333, 0.1093], ["Si", 0.5, 0.6667, 0.1093], ["Si", 0.5, 0.1667, 0.1093], ["Si", 0.6667, 0.5, 0.1093], ["Si", 0.8333, 0.8333, 0.1093], ["Si", 0.6667, 1.0, 0.1093], ["Si", 0.8333, 0.3333, 0.1093], ["Si", 0.0, 0.6667, 0.1093], ["Si", 0.0, 0.1667, 0.1093], ["C", 0.1667, 0.6667, 0.123], ["C", 0.3333, 0.0, 0.123], ["C", 0.1667, 0.1667, 0.123], ["C", 0.3333, 0.5, 0.123], ["C", 0.5, 0.8333, 0.123], ["C", 0.5, 0.3333, 0.123], ["C", 0.6667, 0.6667, 0.123], ["C", 0.8333, 0.0, 0.123], ["C", 0.6667, 0.1667, 0.123], ["C", 0.8333, 0.5, 0.123], ["C", 0.0, 0.8333, 0.123], ["C", 0.0, 0.3333, 0.123], ["Si", 0.1667, 0.6667, 0.164], ["Si", 0.3333, 0.0, 0.164], ["Si", 0.1667, 0.1667, 0.164], ["Si", 0.3333, 0.5, 0.164], ["Si", 0.5, 0.8333, 0.164], ["Si", 0.5, 0.3333, 0.164], ["Si", 0.6667, 0.6667, 0.164], ["Si", 0.8333, 0.0, 0.164], ["Si", 0.6667, 0.1667, 0.164], ["Si", 0.8333, 0.5, 0.164], ["Si", 0.0, 0.8333, 0.164], ["Si", 0.0, 0.3333, 0.164], ["C", 1.0, 0.5, 0.1775], ["C", 0.1667, 0.8333, 0.1775], ["C", 0.0, 0.0, 0.1775], ["C", 0.1667, 0.3333, 0.1775], ["C", 0.3333, 0.6667, 0.1775], ["C", 0.3333, 0.1667, 0.1775], ["C", 0.5, 0.5, 0.1775], ["C", 0.6667, 0.8333, 0.1775], ["C", 0.5, 1.0, 0.1775], ["C", 0.6667, 0.3333, 0.1775], ["C", 0.8333, 0.6667, 0.1775], ["C", 0.8333, 0.1667, 0.1775], ["Si", 1.0, 0.5, 0.2187], ["Si", 0.1667, 0.8333, 0.2187], ["Si", 0.0, 0.0, 0.2187], ["Si", 0.1667, 0.3333, 0.2187], ["Si", 0.3333, 0.6667, 0.2187], ["Si", 0.3333, 0.1667, 0.2187], ["Si", 0.5, 0.5, 0.2187], ["Si", 0.6667, 0.8333, 0.2187], ["Si", 0.5, 1.0, 0.2187], ["Si", 0.6667, 0.3333, 0.2187], ["Si", 0.8333, 0.6667, 0.2187], ["Si", 0.8333, 0.1667, 0.2187], ["C", 0.1667, 0.6667, 0.2323], ["C", 0.3333, 0.0, 0.2323], ["C", 0.1667, 0.1667, 0.2323], ["C", 0.3333, 0.5, 0.2323], ["C", 0.5, 0.8333, 0.2323], ["C", 0.5, 0.3333, 0.2323], ["C", 0.6667, 0.6667, 0.2323], ["C", 0.8333, 0.0, 0.2323], ["C", 0.6667, 0.1667, 0.2323], ["C", 0.8333, 0.5, 0.2323], ["C", 0.0, 0.8333, 0.2323], ["C", 0.0, 0.3333, 0.2323], ["H", 0.1667, 0.6667, 0.2556], ["H", 0.3333, 0.0, 0.2556], ["H", 0.1667, 0.1667, 0.2556], ["H", 0.3333, 0.5, 0.2556], ["H", 0.5, 0.8333, 0.2556], ["H", 0.5, 0.3333, 0.2556], ["H", 0.6667, 0.6667, 0.2556], ["H", 0.8333, 0.0, 0.2556], ["H", 0.6667, 0.1667, 0.2556], ["H", 0.8333, 0.5, 0.2556], ["H", 0.0, 0.8333, 0.2556], ["H", 0.0, 0.3333, 0.2556], ["O", 0.1727, 0.8396, 0.6307], ["O", 0.7323, 0.3039, 0.7236], ["O", 0.1944, 0.018, 0.9258], ["O", 0.155, 0.4902, 0.921], ["O", 0.7348, 0.1355, 0.8299], ["Ga", 0.8454, 0.209, 0.7238], ["Ga", 0.5335, 0.4595, 0.7777], ["Al", 0.332, 0.8014, 0.8409], ["O", 0.3707, 0.526, 0.6773], ["O", 0.262, 0.9587, 0.6805], ["O", 0.5177, 0.2332, 0.9239], ["O", 0.2107, 0.6369, 0.8695], ["Al", 0.207, 0.7687, 0.8936], ["Ga", 0.176, 0.6558, 0.9453], ["O", 0.8849, 0.6755, 0.812], ["Ga", 0.6977, 0.2212, 0.9289], ["O", 0.941, 0.4422, 0.8136], ["Al", 0.7949, 0.4782, 0.8137], ["O", 0.7021, 0.4423, 0.7796], ["O", 0.5157, 0.7509, 0.7263], ["O", 0.0488, 0.1885, 0.9196], ["O", 0.9854, 0.3466, 0.6916], ["O", 0.5104, 0.3655, 0.6754], ["Ga", 0.9104, 0.259, 0.8031], ["O", 0.6648, 0.6844, 0.6739], ["O", 0.2521, 0.3818, 0.7253], ["O", 0.3395, 0.6714, 0.9657], ["O", 0.3204, 0.1782, 0.9666], ["O", 0.6448, 0.8445, 0.9621], ["O", 0.3298, 0.4606, 0.8731], ["Ga", 0.4333, 0.56, 0.7154], ["Al", 0.0217, 0.8429, 0.9422], ["Ga", 0.8302, 0.8296, 0.6551], ["Al", 0.2711, 0.1038, 0.7942], ["O", 0.5373, 0.1459, 0.781], ["Al", 0.5992, 0.2905, 0.6971], ["O", 0.7733, 0.4415, 0.677], ["O", 0.8714, 0.7009, 0.9635], ["Al", 0.9793, 0.9816, 0.7222], ["O", 0.1701, 0.0542, 0.7329], ["O", 0.7939, 0.9025, 0.8196], ["Ga", 0.6386, 0.1563, 0.6459], ["O", 0.8437, 0.1999, 0.9616], ["Al", 0.3724, 0.0782, 0.9417], ["Ga", 0.489, 0.7769, 0.9373], ["O", 0.8446, 0.2468, 0.7663], ["Ga", 0.3452, 0.3522, 0.6545], ["O", 0.4855, 0.7746, 0.8447], ["Al", 0.0387, 0.5385, 0.8459], ["O", 0.6785, 0.671, 0.8625], ["O", 0.6923, 0.0179, 0.724], ["Ga", 0.2381, 0.0391, 0.8531], ["Al", 0.5208, 0.9272, 0.7076], ["O", 0.193, 0.3475, 0.6311], ["Ga", 0.0828, 0.8042, 0.8039], ["O", 0.4533, 0.9545, 0.8185], ["Al", 0.8873, 0.5377, 0.9032], ["Ga", 0.4974, 0.6934, 0.6557], ["O", 0.0292, 0.1992, 0.8146], ["Ga", 0.6263, 0.9245, 0.8181], ["O", 0.4401, 0.206, 0.7214], ["O", 0.4471, 0.8258, 0.6761], ["O", 0.5048, 0.505, 0.6295], ["O", 0.4826, 0.0235, 0.9627], ["Al", 0.8224, 0.1889, 0.8675], ["O", 0.3989, 0.9379, 0.7339], ["O", 0.349, 0.6914, 0.6301], ["Ga", 0.3283, 0.8625, 0.6524], ["Al", 0.9706, 0.0433, 0.8347], ["O", 0.993, 0.9822, 0.6317], ["Al", 0.437, 0.9548, 0.7737], ["O", 0.6667, 0.351, 0.8365], ["O", 0.0968, 0.0609, 0.867], ["O", 0.8714, 0.0535, 0.868], ["O", 0.6528, 0.3229, 0.6289], ["O", 0.8151, 0.183, 0.6327], ["Al", 0.9782, 0.0408, 0.8956], ["O", 0.3494, 0.2696, 0.7757], ["O", 0.0215, 0.9953, 0.9658], ["Ga", 0.7336, 0.7089, 0.8231], ["O", 0.1614, 0.7055, 0.8221], ["Al", 0.1162, 0.2902, 0.6988], ["O", 0.0995, 0.9833, 0.8159], ["O", 0.5149, 0.4867, 0.9624], ["O", 0.5779, 0.8978, 0.7779], ["O", 0.5814, 0.1207, 0.6833], ["O", 0.0111, 0.5117, 0.6316], ["Ga", 0.6922, 0.286, 0.7612], ["Al", 0.1528, 0.1551, 0.9467], ["Ga", 0.1501, 0.0301, 0.6601], ["O", 0.0022, 0.3644, 0.8655], ["O", 0.836, 0.8743, 0.7457], ["O", 0.9058, 0.8657, 0.9125], ["O", 0.0319, 0.4986, 0.9667], ["Al", 0.0102, 0.3403, 0.9412], ["O", 0.2518, 0.9327, 0.7813], ["Al", 0.598, 0.4141, 0.9405], ["O", 0.1457, 0.3062, 0.9657], ["Ga", 0.4869, 0.6325, 0.8677], ["O", 0.9824, 0.15, 0.7205], ["O", 0.2791, 0.9038, 0.8669], ["Ga", 0.6674, 0.5168, 0.6563], ["Ga", 0.9212, 0.4198, 0.6636], ["O", 0.6684, 0.8356, 0.6313], ["O", 0.6839, 0.3501, 0.9649], ["O", 0.6956, 0.1305, 0.8956], ["Al", 0.6731, 0.872, 0.7469], ["O", 0.1634, 0.8219, 0.9658], ["O", 0.4876, 0.9986, 0.628], ["Ga", 0.5592, 0.1696, 0.8227], ["O", 0.3127, 0.1619, 0.6319], ["O", 0.1956, 0.2082, 0.6783], ["Al", 0.1754, 0.4581, 0.8844], ["O", 0.9711, 0.9186, 0.6849], ["Ga", 0.7293, 0.7108, 0.902], ["Al", 0.3052, 0.0217, 0.7169], ["O", 0.725, 0.5403, 0.9146], ["O", 0.9297, 0.581, 0.8671], ["O", 0.8229, 0.6666, 0.6317], ["O", 0.338, 0.8042, 0.9206], ["O", 0.5086, 0.47, 0.7387], ["O", 0.0521, 0.7035, 0.9175], ["O", 0.555, 0.7103, 0.9073], ["Al", 0.3352, 0.2783, 0.7366], ["O", 0.5664, 0.5937, 0.8043], ["O", 0.3732, 0.1564, 0.8277], ["O", 0.8765, 0.3849, 0.9205]]}, "structure_after_r2scan": {"lattice_angstrom": [[9.228, 5.328, 0.0], [-9.228, 5.328, 0.0], [0.0, 0.0, 46.061]], "sites_fractional": [["Si", 0.0013, 0.5003, 0.5964], ["Si", 0.1658, 0.8324, 0.5951], ["Si", 0.9985, 0.9973, 0.5958], ["Si", 0.1701, 0.3339, 0.5967], ["Si", 0.3335, 0.6669, 0.5948], ["Si", 0.3282, 0.1633, 0.5956], ["Si", 0.4988, 0.4997, 0.5937], ["Si", 0.6658, 0.8331, 0.5955], ["Si", 0.4948, 0.9959, 0.592], ["Si", 0.6612, 0.3322, 0.593], ["Si", 0.8311, 0.6637, 0.5952], ["Si", 0.8325, 0.1726, 0.5966], ["C", 0.166, 0.6663, 0.5818], ["C", 0.3301, 0.9991, 0.5806], ["C", 0.1633, 0.164, 0.5818], ["C", 0.3331, 0.5008, 0.5812], ["C", 0.5004, 0.8321, 0.5806], ["C", 0.4947, 0.3313, 0.5808], ["C", 0.6667, 0.6671, 0.5813], ["C", 0.8328, 0.0028, 0.5834], ["C", 0.6644, 0.1653, 0.581], ["C", 0.8327, 0.4986, 0.5818], ["C", 0.998, 0.8309, 0.5819], ["C", 0.0011, 0.3336, 0.5828], ["Si", 0.1664, 0.6663, 0.5407], ["Si", 0.3322, 0.0, 0.54], ["Si", 0.1658, 0.166, 0.5408], ["Si", 0.333, 0.5001, 0.5404], ["Si", 0.5003, 0.8326, 0.54], ["Si", 0.4983, 0.3326, 0.5401], ["Si", 0.6666, 0.6668, 0.5404], ["Si", 0.8335, 0.001, 0.5412], ["Si", 0.6667, 0.1664, 0.5401], ["Si", 0.8337, 0.5002, 0.5406], ["Si", 0.9997, 0.8327, 0.5406], ["Si", 0.0004, 0.3331, 0.5412], ["C", 0.1667, 0.5, 0.5267], ["C", 0.3333, 0.8333, 0.5267], ["C", 0.1667, 1.0, 0.5267], ["C", 0.3333, 0.3333, 0.5267], ["C", 0.5, 0.6667, 0.5267], ["C", 0.5, 0.1667, 0.5267], ["C", 0.6667, 0.5, 0.5267], ["C", 0.8333, 0.8333, 0.5267], ["C", 0.6667, 1.0, 0.5267], ["C", 0.8333, 0.3333, 0.5267], ["C", 0.0, 0.6667, 0.5267], ["C", 0.0, 0.1667, 0.5267], ["Si", 0.1667, 0.5, 0.4856], ["Si", 0.3333, 0.8333, 0.4856], ["Si", 0.1667, 1.0, 0.4856], ["Si", 0.3333, 0.3333, 0.4856], ["Si", 0.5, 0.6667, 0.4856], ["Si", 0.5, 0.1667, 0.4856], ["Si", 0.6667, 0.5, 0.4856], ["Si", 0.8333, 0.8333, 0.4856], ["Si", 0.6667, 1.0, 0.4856], ["Si", 0.8333, 0.3333, 0.4856], ["Si", 0.0, 0.6667, 0.4856], ["Si", 0.0, 0.1667, 0.4856], ["C", 0.1667, 0.6667, 0.4719], ["C", 0.3333, 0.0, 0.4719], ["C", 0.1667, 0.1667, 0.4719], ["C", 0.3333, 0.5, 0.4719], ["C", 0.5, 0.8333, 0.4719], ["C", 0.5, 0.3333, 0.4719], ["C", 0.6667, 0.6667, 0.4719], ["C", 0.8333, 0.0, 0.4719], ["C", 0.6667, 0.1667, 0.4719], ["C", 0.8333, 0.5, 0.4719], ["C", 0.0, 0.8333, 0.4719], ["C", 0.0, 0.3333, 0.4719], ["Si", 0.1667, 0.6667, 0.431], ["Si", 0.3333, 0.0, 0.431], ["Si", 0.1667, 0.1667, 0.431], ["Si", 0.3333, 0.5, 0.431], ["Si", 0.5, 0.8333, 0.431], ["Si", 0.5, 0.3333, 0.431], ["Si", 0.6667, 0.6667, 0.431], ["Si", 0.8333, 0.0, 0.431], ["Si", 0.6667, 0.1667, 0.431], ["Si", 0.8333, 0.5, 0.431], ["Si", 0.0, 0.8333, 0.431], ["Si", 0.0, 0.3333, 0.431], ["C", 1.0, 0.5, 0.4174], ["C", 0.1667, 0.8333, 0.4174], ["C", 0.0, 0.0, 0.4174], ["C", 0.1667, 0.3333, 0.4174], ["C", 0.3333, 0.6667, 0.4174], ["C", 0.3333, 0.1667, 0.4174], ["C", 0.5, 0.5, 0.4174], ["C", 0.6667, 0.8333, 0.4174], ["C", 0.5, 1.0, 0.4174], ["C", 0.6667, 0.3333, 0.4174], ["C", 0.8333, 0.6667, 0.4174], ["C", 0.8333, 0.1667, 0.4174], ["Si", 1.0, 0.5, 0.3763], ["Si", 0.1667, 0.8333, 0.3763], ["Si", 0.0, 0.0, 0.3763], ["Si", 0.1667, 0.3333, 0.3763], ["Si", 0.3333, 0.6667, 0.3763], ["Si", 0.3333, 0.1667, 0.3763], ["Si", 0.5, 0.5, 0.3763], ["Si", 0.6667, 0.8333, 0.3763], ["Si", 0.5, 1.0, 0.3763], ["Si", 0.6667, 0.3333, 0.3763], ["Si", 0.8333, 0.6667, 0.3763], ["Si", 0.8333, 0.1667, 0.3763], ["C", 0.1667, 0.6667, 0.3626], ["C", 0.3333, 0.0, 0.3626], ["C", 0.1667, 0.1667, 0.3626], ["C", 0.3333, 0.5, 0.3626], ["C", 0.5, 0.8333, 0.3626], ["C", 0.5, 0.3333, 0.3626], ["C", 0.6667, 0.6667, 0.3626], ["C", 0.8333, 0.0, 0.3626], ["C", 0.6667, 0.1667, 0.3626], ["C", 0.8333, 0.5, 0.3626], ["C", 0.0, 0.8333, 0.3626], ["C", 0.0, 0.3333, 0.3626], ["H", 0.1667, 0.6667, 0.3394], ["H", 0.3333, 0.0, 0.3394], ["H", 0.1667, 0.1667, 0.3394], ["H", 0.3333, 0.5, 0.3394], ["H", 0.5, 0.8333, 0.3394], ["H", 0.5, 0.3333, 0.3394], ["H", 0.6667, 0.6667, 0.3394], ["H", 0.8333, 0.0, 0.3394], ["H", 0.6667, 0.1667, 0.3394], ["H", 0.8333, 0.5, 0.3394], ["H", 0.0, 0.8333, 0.3394], ["H", 0.0, 0.3333, 0.3394], ["Si", 0.0033, 0.4997, 0.0022], ["Si", 0.1666, 0.831, 0.0017], ["Si", 0.0014, 0.9969, 0.001], ["Si", 0.163, 0.3293, 0.001], ["Si", 0.3369, 0.6659, 0.0017], ["Si", 0.3325, 0.1701, 0.0022], ["Si", 0.505, 0.4975, 0.9976], ["Si", 0.6626, 0.8343, 0.9972], ["Si", 0.4968, 0.0041, 0.9984], ["Si", 0.6716, 0.3356, 0.0006], ["Si", 0.8407, 0.6727, 0.9981], ["Si", 0.8334, 0.1692, 0.9981], ["C", 0.17, 0.6666, 0.0148], ["C", 0.3323, 0.0013, 0.0136], ["C", 0.1653, 0.1661, 0.0149], ["C", 0.3358, 0.4968, 0.0125], ["C", 0.5003, 0.8374, 0.013], ["C", 0.5031, 0.3338, 0.0138], ["C", 0.6684, 0.6686, 0.0112], ["C", 0.8329, 0.0002, 0.0112], ["C", 0.6669, 0.1657, 0.0126], ["C", 0.8367, 0.5036, 0.0134], ["C", 0.0022, 0.8335, 0.0148], ["C", 0.9984, 0.331, 0.0144], ["Si", 0.1672, 0.6667, 0.0553], ["Si", 0.3333, 0.0001, 0.0548], ["Si", 0.1662, 0.1664, 0.0553], ["Si", 0.3342, 0.499, 0.0543], ["Si", 0.5005, 0.8347, 0.0543], ["Si", 0.5008, 0.3339, 0.0547], ["Si", 0.667, 0.667, 0.0534], ["Si", 0.8327, 0.9998, 0.0537], ["Si", 0.6667, 0.1659, 0.0542], ["Si", 0.8338, 0.5011, 0.0545], ["Si", 1.0, 0.8331, 0.0551], ["Si", 0.9991, 0.3321, 0.055], ["C", 0.1667, 0.5, 0.0682], ["C", 0.3333, 0.8333, 0.0682], ["C", 0.1667, 1.0, 0.0682], ["C", 0.3333, 0.3333, 0.0682], ["C", 0.5, 0.6667, 0.0682], ["C", 0.5, 0.1667, 0.0682], ["C", 0.6667, 0.5, 0.0682], ["C", 0.8333, 0.8333, 0.0682], ["C", 0.6667, 1.0, 0.0682], ["C", 0.8333, 0.3333, 0.0682], ["C", 0.0, 0.6667, 0.0682], ["C", 0.0, 0.1667, 0.0682], ["Si", 0.1667, 0.5, 0.1093], ["Si", 0.3333, 0.8333, 0.1093], ["Si", 0.1667, 1.0, 0.1093], ["Si", 0.3333, 0.3333, 0.1093], ["Si", 0.5, 0.6667, 0.1093], ["Si", 0.5, 0.1667, 0.1093], ["Si", 0.6667, 0.5, 0.1093], ["Si", 0.8333, 0.8333, 0.1093], ["Si", 0.6667, 1.0, 0.1093], ["Si", 0.8333, 0.3333, 0.1093], ["Si", 0.0, 0.6667, 0.1093], ["Si", 0.0, 0.1667, 0.1093], ["C", 0.1667, 0.6667, 0.123], ["C", 0.3333, 0.0, 0.123], ["C", 0.1667, 0.1667, 0.123], ["C", 0.3333, 0.5, 0.123], ["C", 0.5, 0.8333, 0.123], ["C", 0.5, 0.3333, 0.123], ["C", 0.6667, 0.6667, 0.123], ["C", 0.8333, 0.0, 0.123], ["C", 0.6667, 0.1667, 0.123], ["C", 0.8333, 0.5, 0.123], ["C", 0.0, 0.8333, 0.123], ["C", 0.0, 0.3333, 0.123], ["Si", 0.1667, 0.6667, 0.164], ["Si", 0.3333, 0.0, 0.164], ["Si", 0.1667, 0.1667, 0.164], ["Si", 0.3333, 0.5, 0.164], ["Si", 0.5, 0.8333, 0.164], ["Si", 0.5, 0.3333, 0.164], ["Si", 0.6667, 0.6667, 0.164], ["Si", 0.8333, 0.0, 0.164], ["Si", 0.6667, 0.1667, 0.164], ["Si", 0.8333, 0.5, 0.164], ["Si", 0.0, 0.8333, 0.164], ["Si", 0.0, 0.3333, 0.164], ["C", 1.0, 0.5, 0.1775], ["C", 0.1667, 0.8333, 0.1775], ["C", 0.0, 0.0, 0.1775], ["C", 0.1667, 0.3333, 0.1775], ["C", 0.3333, 0.6667, 0.1775], ["C", 0.3333, 0.1667, 0.1775], ["C", 0.5, 0.5, 0.1775], ["C", 0.6667, 0.8333, 0.1775], ["C", 0.5, 1.0, 0.1775], ["C", 0.6667, 0.3333, 0.1775], ["C", 0.8333, 0.6667, 0.1775], ["C", 0.8333, 0.1667, 0.1775], ["Si", 1.0, 0.5, 0.2187], ["Si", 0.1667, 0.8333, 0.2187], ["Si", 0.0, 0.0, 0.2187], ["Si", 0.1667, 0.3333, 0.2187], ["Si", 0.3333, 0.6667, 0.2187], ["Si", 0.3333, 0.1667, 0.2187], ["Si", 0.5, 0.5, 0.2187], ["Si", 0.6667, 0.8333, 0.2187], ["Si", 0.5, 1.0, 0.2187], ["Si", 0.6667, 0.3333, 0.2187], ["Si", 0.8333, 0.6667, 0.2187], ["Si", 0.8333, 0.1667, 0.2187], ["C", 0.1667, 0.6667, 0.2323], ["C", 0.3333, 0.0, 0.2323], ["C", 0.1667, 0.1667, 0.2323], ["C", 0.3333, 0.5, 0.2323], ["C", 0.5, 0.8333, 0.2323], ["C", 0.5, 0.3333, 0.2323], ["C", 0.6667, 0.6667, 0.2323], ["C", 0.8333, 0.0, 0.2323], ["C", 0.6667, 0.1667, 0.2323], ["C", 0.8333, 0.5, 0.2323], ["C", 0.0, 0.8333, 0.2323], ["C", 0.0, 0.3333, 0.2323], ["H", 0.1667, 0.6667, 0.2556], ["H", 0.3333, 0.0, 0.2556], ["H", 0.1667, 0.1667, 0.2556], ["H", 0.3333, 0.5, 0.2556], ["H", 0.5, 0.8333, 0.2556], ["H", 0.5, 0.3333, 0.2556], ["H", 0.6667, 0.6667, 0.2556], ["H", 0.8333, 0.0, 0.2556], ["H", 0.6667, 0.1667, 0.2556], ["H", 0.8333, 0.5, 0.2556], ["H", 0.0, 0.8333, 0.2556], ["H", 0.0, 0.3333, 0.2556], ["O", 0.1768, 0.8426, 0.6308], ["O", 0.734, 0.2853, 0.7241], ["O", 0.1937, 0.0094, 0.9256], ["O", 0.1481, 0.48, 0.9216], ["O", 0.7262, 0.1026, 0.8311], ["Ga", 0.8365, 0.1808, 0.722], ["Ga", 0.5266, 0.4271, 0.7789], ["Al", 0.3251, 0.7655, 0.8405], ["O", 0.3674, 0.5102, 0.6775], ["O", 0.2662, 0.9436, 0.6805], ["O", 0.5184, 0.2261, 0.9235], ["O", 0.2079, 0.6043, 0.8691], ["Al", 0.2016, 0.7355, 0.8929], ["Ga", 0.1761, 0.6525, 0.946], ["O", 0.8789, 0.6435, 0.8125], ["Ga", 0.6924, 0.2042, 0.9301], ["O", 0.9339, 0.4087, 0.8146], ["Al", 0.789, 0.4465, 0.8141], ["O", 0.6952, 0.4096, 0.7804], ["O", 0.5127, 0.7206, 0.7277], ["O", 0.063, 0.1843, 0.9166], ["O", 0.978, 0.3174, 0.6902], ["O", 0.5117, 0.3577, 0.6768], ["Ga", 0.9032, 0.2265, 0.8031], ["O", 0.6648, 0.6708, 0.6739], ["O", 0.2486, 0.3545, 0.7249], ["O", 0.3374, 0.664, 0.9659], ["O", 0.3196, 0.1758, 0.9661], ["O", 0.643, 0.8401, 0.962], ["O", 0.3274, 0.4319, 0.8769], ["Ga", 0.432, 0.5296, 0.715], ["Al", 0.023, 0.8367, 0.9424], ["Ga", 0.8292, 0.8176, 0.6548], ["Al", 0.2658, 0.0712, 0.7942], ["O", 0.5314, 0.1151, 0.7815], ["Al", 0.6023, 0.2787, 0.6974], ["O", 0.7758, 0.4236, 0.6763], ["O", 0.8714, 0.6966, 0.9635], ["Al", 0.9811, 0.9595, 0.7216], ["O", 0.1732, 0.0351, 0.7325], ["O", 0.7895, 0.871, 0.8204], ["Ga", 0.6319, 0.1568, 0.6454], ["O", 0.8398, 0.1934, 0.9619], ["Al", 0.3712, 0.0745, 0.9414], ["Ga", 0.4871, 0.7627, 0.9373], ["O", 0.8354, 0.2122, 0.7666], ["Ga", 0.3424, 0.3375, 0.6542], ["O", 0.4794, 0.7407, 0.8448], ["Al", 0.0344, 0.5059, 0.8467], ["O", 0.675, 0.646, 0.864], ["O", 0.6846, 0.9877, 0.7236], ["Ga", 0.2327, 0.0068, 0.8529], ["Al", 0.5073, 0.8764, 0.7107], ["O", 0.1913, 0.3401, 0.6312], ["Ga", 0.0773, 0.7711, 0.8041], ["O", 0.4463, 0.9187, 0.8181], ["Al", 0.8849, 0.5237, 0.9037], ["Ga", 0.4963, 0.6764, 0.6553], ["O", 0.022, 0.1666, 0.8143], ["Ga", 0.6215, 0.8926, 0.8187], ["O", 0.4425, 0.1863, 0.7221], ["O", 0.447, 0.8084, 0.6766], ["O", 0.5025, 0.4993, 0.6298], ["O", 0.4821, 0.0205, 0.9624], ["Al", 0.8166, 0.1604, 0.8687], ["O", 0.3932, 0.9086, 0.7347], ["O", 0.348, 0.6859, 0.6302], ["Ga", 0.3323, 0.8503, 0.6521], ["Al", 0.9655, 0.0131, 0.835], ["O", 0.9917, 0.9756, 0.6318], ["Al", 0.4327, 0.924, 0.7747], ["O", 0.6615, 0.3196, 0.8372], ["O", 0.0933, 0.033, 0.866], ["O", 0.8692, 0.028, 0.8685], ["O", 0.647, 0.3238, 0.6283], ["O", 0.8166, 0.194, 0.6328], ["Al", 0.9856, 0.0268, 0.8953], ["O", 0.3421, 0.2389, 0.7764], ["O", 0.0221, 0.9922, 0.9654], ["Ga", 0.7286, 0.6775, 0.8246], ["O", 0.1551, 0.6699, 0.8216], ["Al", 0.1105, 0.2648, 0.6984], ["O", 0.0941, 0.9505, 0.8159], ["O", 0.5151, 0.4825, 0.9622], ["O", 0.5787, 0.8705, 0.7782], ["O", 0.5854, 0.1171, 0.6823], ["O", 0.0101, 0.5079, 0.6316], ["Ga", 0.6861, 0.2547, 0.7613], ["Al", 0.1528, 0.152, 0.9463], ["Ga", 0.1518, 0.0106, 0.6589], ["O", 0.9969, 0.3342, 0.8666], ["O", 0.8386, 0.8514, 0.7453], ["O", 0.9078, 0.8533, 0.9127], ["O", 0.0281, 0.4965, 0.967], ["Al", 0.0034, 0.3417, 0.9433], ["O", 0.2455, 0.8997, 0.7816], ["Al", 0.5966, 0.4057, 0.9408], ["O", 0.1367, 0.2984, 0.9655], ["Ga", 0.4816, 0.6037, 0.8694], ["O", 0.9771, 0.1245, 0.7202], ["O", 0.271, 0.8691, 0.8659], ["Ga", 0.6698, 0.5022, 0.656], ["Ga", 0.9149, 0.3878, 0.6608], ["O", 0.6673, 0.8275, 0.6316], ["O", 0.6808, 0.3429, 0.9652], ["O", 0.6939, 0.1094, 0.8974], ["Al", 0.6762, 0.8478, 0.7473], ["O", 0.1628, 0.8164, 0.9657], ["O", 0.4883, 0.9928, 0.628], ["Ga", 0.5549, 0.1384, 0.8231], ["O", 0.3169, 0.1586, 0.6315], ["O", 0.1929, 0.1882, 0.6775], ["Al", 0.1671, 0.4217, 0.887], ["O", 0.9728, 0.8986, 0.6844], ["Ga", 0.7299, 0.6998, 0.9029], ["Al", 0.3107, 0.0026, 0.7167], ["O", 0.7254, 0.5294, 0.915], ["O", 0.9322, 0.5587, 0.8676], ["O", 0.8218, 0.6588, 0.6314], ["O", 0.3367, 0.7861, 0.9197], ["O", 0.5034, 0.4435, 0.7402], ["O", 0.0514, 0.6893, 0.9174], ["O", 0.5543, 0.6953, 0.9078], ["Al", 0.3287, 0.2495, 0.7372], ["O", 0.5612, 0.5588, 0.8064], ["O", 0.3688, 0.1229, 0.8277], ["O", 0.8693, 0.37, 0.921]]}, "definitions": "The barrier for holes is the channel's valence edge less the insulator's, and that for electrons is the insulator's conduction edge less the channel's. By our own rule, the glass's valence edge passes over one filled level for every 20 anions, which in oxides usually puts it 0.2 to 0.7 eV under the highest, and with nitrogen can put it further. Its conduction edge passes over up to as many empty levels that are spread over fewer than ten atoms.", "run_times": ["r²SCAN and HSE06 on the channel's crystal (8 atoms): 8 s on 16 vCPUs (Intel Xeon).", "melt, quench and vibrations of the glass with PET-MAD, 6 runs (125 atoms): 2,563 to 3,198 s each on 4 vCPUs (AMD EPYC).", "r²SCAN relaxation of the glass in the DFT code, 6 runs (125 atoms): 83 to 258 s each on 16 vCPUs (AMD EPYC).", "levels of the glass in the DFT code, once with HSE06 and twice with dielectric-dependent PBE0, 6 runs (125 atoms): 264 to 330 s each on 16 vCPUs (AMD EPYC).", "melt and quench of the insulator on the channel with PET-MAD, 10 runs (295 atoms): 912 to 1,939 s each on 16 vCPUs (AMD EPYC, Intel Xeon).", "r²SCAN relaxation of the stack in the DFT code, 10 runs (391 atoms): 160 to 506 s each on 16 vCPUs (AMD EPYC, Intel Xeon)."]}